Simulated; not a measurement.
{"material": "amorphous SiO₂/largely crystalline HfO₂ with an oxide layer of 75% Rb and 25% Nb", "family": "dipole layers between amorphous silica and largely crystalline hafnia", "design": {"dopant": "Nb", "codopant": "Rb", "share": 75}, "added_cations_1e14_per_cm2": {"Nb": 1.81, "Rb": 5.44}, "method": "Learned potentials made this structure. NEP89 quenched the two films, and PET-MAD relaxed them, and then, with every mass set to 25 u, melted the middle of the stack at 5000 K, held it at 3200 K for 4.5 ps, cooled it to 1400 K in 9 ps and then to 100 K, and relaxed it. r²SCAN at 500 eV (PAW, Γ point, dipole correction) then relaxed it for up to 12 steps, towards 0.12 eV/Å. Atoms tagged 0 stayed where the potentials put them, and those tagged 2 moved as one body. The undoped stacks' and crystalline oxides' values were calculated beforehand in the DFT code, with the same PAW files. A threshold shift is the vacuum step of a blank, which is the same stack with a layer of HfO₂, less this stack's.", "check_against_measurements": "This method missed its check: for six elements, differences between mean shifts were 0.32 V off, where 0.25 was allowed and predicting no change gives 0.44. That supports a large change's direction, and not its size. The other quantities are unchecked. No measured shift was compared for Nb. No measured shift was compared for Rb.", "limits": "There is no silicon channel, gate metal or fixed charge, and the layer was put at the interface by hand. The potentials have no explicit long-range electrostatics. PET-MAD's energies favour large dipoles more than r²SCAN's do, so it probably exaggerates differences between layers. The slab's free faces can set its gap. The melt's height is fixed by an assumed volume for each oxide, which the added thickness mostly repeats.", "note": "This is one small glass. Its step scatters from glass to glass by 0.6 to 1.2 V, depending on the layer, so only the mean of many is a prediction. A state's shares are as the DFT code divides it among the atoms, and another division would give other shares.", "zero_of_the_shifts": "The blank only adds HfO₂ to HfO₂, which should shift nothing, yet its vacuum step lies 0.26 ± 0.05 V from that of the stack with no layer, for an unknown cause. So the zero of these shifts is unsure by about that much, and those from the blank were mostly more negative than the measured ones.", "threshold_shift_of_all_cells_V": {"mean": -1.664, "standard_error": 0.115, "cells": 126, "mean_from_the_stack_with_no_layer": -1.396}, "r2SCAN": {"vacuum_step_hafnia_less_silica_eV": -0.82, "slab_gap_eV": 3.685, "highest_filled_state_shares": {"O": 0.95, "Si": 0.0, "Hf": 0.04, "Rb": 0.0, "Nb": 0.0}, "lowest_empty_state_shares": {"O": 0.47, "Si": 0.0, "Hf": 0.53, "Rb": 0.0, "Nb": 0.0}, "threshold_shift_V": -1.124, "largest_force_left_eV_per_angstrom": 0.108, "dopants": {"Nb": {"effective_coordination_number": 3.91, "oxygen_bond_angstrom": 1.87, "share_of_its_oxygens_on_Si": 0.11, "share_of_its_oxygens_on_Hf": 0.67}, "Rb": {"effective_coordination_number": 7.08, "oxygen_bond_angstrom": 3.036, "share_of_its_oxygens_on_Si": 0.55, "share_of_its_oxygens_on_Hf": 0.47}}, "Si_O_Si_bridges": 46, "oxygens_on_one_Si": 5, "O_O_bonds": 0}, "structure_from_the_learned_potentials": {"cell_angstrom": [10.5, 10.5, 30.0], "elements": "O O O O O Si Si O Si Si Si Si O O O O O O Si O O O Si O Si Si O Si Si O O O O O O Si O O O O Si O O O O Si Si Si O O O Si Si Si O O O O O O O Si O O O Si O O Si Si O O Hf Hf O Hf Hf O Hf O O O O O Hf O O O O Hf O O Hf Hf Hf Hf Hf O Hf O O Hf Hf O O O O O O O O Hf O O Hf O Hf O O O O O Hf O O Hf O O O O O Hf O O O O Hf O Hf O O O Hf O O Rb O Rb O Rb O O O O Nb O Rb Rb Nb Rb", "tags": "1110001010101101001111000100110001011100111010110101001111011100011100002121211222111211111221211111222121112222222222212111111221222111211212221111111111111111", "positions_angstrom": [[4.974, 0.033, 10.813], [1.122, 7.963, 9.729], [7.702, 0.529, 10.303], [3.056, 2.138, 5.576], [9.836, 2.84, 7.869], [6.588, 8.017, 8.826], [9.037, 8.293, 12.024], [6.633, 6.939, 7.622], [2.672, 8.243, 9.544], [5.746, 5.693, 7.134], [0.848, 4.891, 12.549], [9.728, 3.36, 6.315], [9.54, 9.357, 10.744], [2.897, 1.846, 14.262], [7.892, 8.933, 8.671], [1.369, 1.278, 12.293], [4.562, 0.267, 6.744], [6.863, 2.815, 7.809], [6.28, 7.151, 11.919], [1.066, 7.303, 15.386], [5.144, 2.312, 17.136], [6.341, 7.37, 10.274], [1.737, 2.535, 6.41], [1.404, 1.349, 7.486], [3.181, 6.99, 6.989], [0.382, 6.581, 10.166], [0.522, 5.616, 8.818], [4.098, 9.515, 7.61], [7.944, 0.64, 11.926], [3.395, 10.156, 12.85], [2.936, 9.624, 8.762], [5.341, 8.984, 8.499], [10.031, 4.957, 6.44], [9.24, 1.587, 12.157], [1.696, 6.51, 6.588], [0.153, 2.053, 11.554], [3.425, 8.297, 10.964], [1.31, 5.873, 11.331], [3.284, 7.019, 8.624], [5.412, 4.876, 8.495], [2.893, 1.2, 12.803], [0.436, 1.757, 9.993], [5.592, 5.836, 12.408], [1.871, 3.975, 7.179], [2.269, 4.334, 13.15], [6.883, 3.196, 6.214], [10.203, 6.963, 14.545], [2.461, 3.42, 14.51], [3.531, 8.483, 6.488], [10.425, 5.579, 13.657], [0.426, 2.668, 5.454], [4.336, 9.369, 11.765], [5.512, 3.273, 8.609], [0.095, 1.511, 8.442], [10.039, 8.129, 13.359], [9.525, 6.943, 10.908], [0.133, 3.634, 11.837], [7.76, 7.345, 12.494], [6.562, 4.777, 6.085], [3.944, 2.087, 11.925], [6.574, 1.512, 12.306], [8.711, 10.017, 9.513], [9.449, 0.382, 8.344], [4.343, 6.039, 6.409], [8.344, 2.953, 5.607], [5.334, 1.562, 11.246], [5.569, 2.697, 10.105], [5.431, 8.485, 12.526], [0.892, 5.282, 7.28], [4.426, 1.811, 6.367], [4.299, 2.592, 7.79], [5.72, 2.302, 5.519], [7.42, 1.91, 24.116], [0.465, 2.128, 20.504], [2.167, 0.766, 24.535], [0.246, 5.574, 20.004], [3.92, 1.917, 24.115], [5.655, 4.556, 21.017], [8.266, 5.571, 17.23], [2.164, 6.02, 24.543], [0.417, 3.17, 22.537], [9.167, 8.46, 24.484], [0.467, 3.662, 19.257], [9.094, 4.018, 16.337], [4.189, 3.252, 20.385], [5.672, 0.766, 24.538], [8.756, 2.112, 20.464], [3.691, 7.429, 17.397], [2.214, 9.069, 20.888], [7.368, 0.637, 20.186], [7.554, 0.654, 18.235], [0.415, 5.695, 22.728], [3.915, 7.17, 24.113], [0.382, 8.945, 19.848], [9.168, 9.828, 23.006], [7.438, 3.888, 20.24], [7.499, 7.899, 20.299], [5.864, 2.134, 20.194], [5.377, 6.652, 18.249], [7.32, 5.905, 19.356], [9.165, 6.018, 24.546], [0.416, 1.913, 24.116], [5.669, 9.831, 23.01], [10.084, 1.855, 17.346], [5.667, 6.022, 24.542], [0.523, 0.407, 19.716], [6.708, 8.19, 18.502], [2.508, 2.218, 20.495], [7.42, 0.445, 22.718], [5.667, 3.208, 24.49], [9.168, 3.205, 24.498], [2.166, 9.834, 23.007], [2.164, 8.461, 24.479], [0.416, 8.421, 22.526], [7.418, 7.167, 24.115], [0.416, 0.448, 22.72], [9.167, 4.577, 23.023], [7.427, 3.168, 22.537], [5.663, 8.462, 24.485], [1.644, 7.063, 19.503], [3.918, 8.422, 22.527], [9.177, 4.683, 20.964], [0.546, 3.746, 17.141], [2.213, 5.164, 20.978], [2.395, 2.492, 17.462], [3.116, 7.158, 20.944], [2.101, 5.09, 17.151], [7.422, 8.417, 22.528], [3.916, 5.694, 22.73], [4.374, 4.546, 18.729], [3.921, 0.448, 22.722], [5.667, 4.582, 23.02], [2.169, 3.207, 24.49], [6.094, 9.685, 20.844], [10.257, 5.768, 18.003], [7.599, 3.658, 18.259], [0.415, 7.169, 24.112], [0.691, 8.774, 17.906], [1.692, 7.063, 17.332], [9.166, 0.761, 24.536], [9.52, 7.304, 20.169], [7.419, 5.694, 22.729], [2.164, 4.58, 23.019], [3.919, 3.17, 22.533], [6.358, 5.874, 16.679], [3.789, 10.455, 18.785], [8.82, 9.638, 20.673], [7.262, 9.234, 15.49], [3.761, 4.06, 15.232], [3.766, 4.909, 10.773], [7.846, 1.551, 15.506], [1.045, 3.35, 15.213], [4.835, 7.133, 20.166], [8.965, 6.767, 15.586], [8.262, 2.087, 17.143], [8.129, 9.75, 12.689], [3.956, 6.729, 14.478], [0.626, 0.065, 15.542], [3.862, 3.524, 17.125], [7.251, 4.027, 13.936]]}, "structure_after_r2SCAN": {"cell_angstrom": [10.5, 10.5, 30.0], "elements": "O O O O O Si Si O Si Si Si Si O O O O O O Si O O O Si O Si Si O Si Si O O O O O O Si O O O O Si O O O O Si Si Si O O O Si Si Si O O O O O O O Si O O O Si O O Si Si O O Hf Hf O Hf Hf O Hf O O O O O Hf O O O O Hf O O Hf Hf Hf Hf Hf O Hf O O Hf Hf O O O O O O O O Hf O O Hf O Hf O O O O O Hf O O Hf O O O O O Hf O O O O Hf O Hf O O O Hf O O Rb O Rb O Rb O O O O Nb O Rb Rb Nb Rb", "tags": "1110001010101101001111000100110001011100111010110101001111011100011100002121211222111211111221211111222121112222222222212111111221222111211212221111111111111111", "positions_angstrom": [[4.956, 0.061, 10.784], [1.118, 7.986, 9.686], [7.692, 0.551, 10.277], [3.056, 2.138, 5.576], [9.836, 2.84, 7.869], [6.588, 8.017, 8.826], [9.086, 8.38, 11.991], [6.633, 6.939, 7.622], [2.673, 8.246, 9.545], [5.746, 5.693, 7.134], [0.929, 4.977, 12.541], [9.728, 3.36, 6.315], [9.569, 9.401, 10.704], [2.938, 1.93, 14.242], [7.892, 8.933, 8.671], [1.345, 1.346, 12.308], [4.562, 0.267, 6.744], [6.863, 2.815, 7.809], [6.327, 7.22, 11.93], [1.202, 7.597, 15.3], [5.19, 2.621, 17.262], [6.351, 7.38, 10.276], [1.737, 2.535, 6.41], [1.404, 1.349, 7.486], [3.181, 6.99, 6.989], [0.39, 6.606, 10.143], [0.522, 5.616, 8.818], [4.098, 9.515, 7.61], [7.933, 0.71, 11.896], [3.39, 10.212, 12.834], [2.936, 9.624, 8.762], [5.341, 8.984, 8.499], [10.031, 4.957, 6.44], [9.205, 1.7, 12.09], [1.696, 6.51, 6.588], [0.151, 2.14, 11.55], [3.418, 8.321, 10.968], [1.359, 5.912, 11.28], [3.284, 7.019, 8.624], [5.412, 4.876, 8.495], [2.879, 1.256, 12.793], [0.441, 1.829, 9.987], [5.686, 5.892, 12.442], [1.871, 3.975, 7.179], [2.352, 4.39, 13.085], [6.883, 3.196, 6.214], [10.356, 7.198, 14.475], [2.555, 3.524, 14.477], [3.531, 8.483, 6.488], [10.578, 5.757, 13.655], [0.426, 2.668, 5.454], [4.327, 9.408, 11.756], [5.512, 3.273, 8.609], [0.095, 1.511, 8.442], [10.166, 8.277, 13.238], [9.535, 6.979, 10.875], [0.134, 3.72, 11.893], [7.816, 7.438, 12.473], [6.562, 4.777, 6.085], [3.912, 2.121, 11.876], [6.551, 1.54, 12.288], [8.698, 10.032, 9.501], [9.449, 0.382, 8.344], [4.343, 6.039, 6.409], [8.344, 2.953, 5.607], [5.309, 1.585, 11.236], [5.575, 2.72, 10.106], [5.45, 8.547, 12.502], [0.892, 5.282, 7.28], [4.426, 1.811, 6.367], [4.299, 2.592, 7.79], [5.72, 2.302, 5.519], [7.568, 2.354, 24.02], [0.619, 2.52, 20.435], [2.316, 1.211, 24.44], [0.391, 5.978, 19.931], [4.068, 2.361, 24.02], [5.79, 4.996, 20.922], [8.394, 5.941, 17.162], [2.312, 6.464, 24.448], [0.565, 3.614, 22.441], [9.316, 8.904, 24.389], [0.611, 4.066, 19.186], [9.219, 4.382, 16.264], [4.337, 3.668, 20.309], [5.82, 1.21, 24.443], [8.906, 2.536, 20.382], [3.825, 7.799, 17.328], [2.36, 9.482, 20.781], [7.514, 1.066, 20.114], [7.684, 1.047, 18.162], [0.563, 6.139, 22.633], [4.063, 7.614, 24.017], [0.533, 9.352, 19.746], [9.316, 10.272, 22.911], [7.575, 4.305, 20.166], [7.65, 8.328, 20.213], [6.035, 2.568, 20.152], [5.518, 7.04, 18.186], [7.454, 6.318, 19.27], [9.313, 6.462, 24.45], [0.565, 2.357, 24.02], [5.817, 10.275, 22.915], [10.182, 2.232, 17.302], [5.815, 6.466, 24.447], [0.672, 0.814, 19.621], [6.842, 8.605, 18.419], [2.654, 2.642, 20.448], [7.568, 0.889, 22.622], [5.815, 3.652, 24.395], [9.316, 3.649, 24.403], [2.315, 10.278, 22.911], [2.312, 8.905, 24.383], [0.564, 8.865, 22.43], [7.566, 7.611, 24.02], [0.564, 0.892, 22.625], [9.315, 5.021, 22.928], [7.575, 3.612, 22.441], [5.812, 8.907, 24.389], [1.793, 7.458, 19.41], [4.066, 8.866, 22.431], [9.311, 5.117, 20.872], [0.662, 4.108, 17.081], [2.368, 5.579, 20.89], [2.466, 2.855, 17.463], [3.268, 7.585, 20.866], [2.233, 5.443, 17.007], [7.57, 8.861, 22.433], [4.064, 6.138, 22.634], [4.485, 4.961, 18.643], [4.069, 0.892, 22.627], [5.815, 5.026, 22.925], [2.317, 3.652, 24.395], [6.236, 10.116, 20.755], [10.398, 6.151, 17.917], [7.719, 4.063, 18.178], [0.564, 7.613, 24.017], [0.833, 9.147, 17.799], [1.829, 7.422, 17.258], [9.314, 1.206, 24.441], [9.671, 7.721, 20.064], [7.567, 6.138, 22.634], [2.312, 5.025, 22.924], [4.067, 3.614, 22.438], [6.492, 6.294, 16.607], [3.935, 10.852, 18.708], [8.966, 10.056, 20.57], [7.347, 9.59, 15.591], [3.868, 4.17, 15.154], [3.875, 4.998, 10.826], [7.951, 1.939, 15.437], [1.139, 3.524, 15.183], [4.978, 7.564, 20.092], [9.102, 7.071, 15.499], [8.372, 2.482, 17.073], [8.165, 9.833, 12.658], [4.115, 6.844, 14.52], [0.677, 0.398, 15.578], [3.941, 3.856, 17.098], [7.865, 4.3, 13.614]]}, "run_times": ["melt and quench of 2 cells with the learned potential PET-MAD, 64 runs (160 atoms): 2,134 to 6,205 s each on 4 vCPUs (AMD EPYC, Intel Xeon).", "r²SCAN relaxation, 126 runs (160 atoms): 122 to 906 s each on 16 vCPUs (AMD EPYC, Intel Xeon).", "HSE06 single point, 4 runs (160 atoms): 405 to 897 s each on 16 vCPUs (AMD EPYC, Intel Xeon)."]}